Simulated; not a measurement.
{"material": "amorphous Zr₀.₆Hf₀.₄O₁.₂₂N₀.₅₂ on 4H-SiC", "family": "amorphous insulators on GaN and silicon carbide", "design": {"channel": "4H-SiC", "host": "Zr", "guest": "Hf", "share": 0.4, "nitrogen": 0.3}, "what": "one periodic stack of amorphous Zr₀.₆Hf₀.₄O₁.₂₂N₀.₅₂ and 4H-SiC(0001), with two interfaces", "formula": "Hf14Zr21C120H24N22O49Si120", "method": "Quenched from the melt with the learned potential PET-MAD, and partly relaxed in r²SCAN with the channel's inner planes held. The barriers use this stack's line-up, HSE06 edges for the channel, and dielectric-dependent PBE0 edges for the vibrating glass. The channel is two mirrored halves, whose backs are capped with hydrogen and face each other across a gap.", "check_against_measurements": {"summary": "Barriers for holes were compared with 18 photoemission values from three groups, mostly of simple oxides on GaN. A change of insulator within one group's values was 0.63 eV off, against 1.03 eV for predicting no change, but among the metal oxides alone it was hardly better than predicting no change. Barriers for electrons failed the same check (1.6 eV off, no better than no change), and oxynitrides, the interface's own dipole and the other properties are unchecked.", "properties": {"barrier for holes": {"bar": "missed, with an error in a change of 0.63 eV, where 0.5 was allowed and predicting no change gives 1.03", "least_change_taken_as_resolved": "0.65 eV"}}, "failed": {"barrier for electrons": "an error in a change of 1.63 eV, against a bar of 0.50 and 1.60 for predicting no change"}}, "known_limit": "Against 12 measured cases on GaN and SiC, ten of this method's conduction edges were within about 0.8 eV, as often high as low. MgO's was about 3 eV too low, and that of an oxide of Al and Ti 1.5 eV too high. So a change in the barrier for electrons between insulators was no better than predicting none.", "caveats": ["By our own rule, a cell is partly crystallised if its cations' strongest Bragg peak is over half a perfect crystal's. Glassy ones have 0.15 to 0.4 of it, and some lie between.", "The hybrid's gaps of these glasses can miss those of real films by about 2 eV either way. Silica's is 9.9 eV against a measured 8.9 (Afanas'ev and Stesmans, 2000), and MgO's barriers on GaN are 2.3 eV for holes and 0.1 for electrons, against a measured 1.2 and 2.8 (Supardan and colleagues, 2019)."], "quench_ps": 13.8, "partly_crystallised": false, "strongest_bragg_peak_of_the_cations": 0.386, "barriers_ev": {"electrons": -0.298, "holes": 1.1}, "r2scan_gap_at_one_k_point_ev": 2.468, "largest_force_left_ev_angstrom": 0.036, "structure_from_learned_potential": {"lattice_angstrom": [[9.228, 5.328, 0.0], [-9.228, 5.328, 0.0], [0.0, 0.0, 43.977]], "sites_fractional": [["Si", 0.9979, 0.5076, 0.623], ["Si", 0.1649, 0.8363, 0.623], ["Si", 0.9985, 0.0003, 0.6223], ["Si", 0.1666, 0.3347, 0.6244], ["Si", 0.3299, 0.6677, 0.6234], ["Si", 0.3332, 0.1698, 0.624], ["Si", 0.5017, 0.5043, 0.6223], ["Si", 0.6657, 0.8369, 0.6231], ["Si", 0.4988, 0.0025, 0.625], ["Si", 0.6669, 0.3396, 0.6253], ["Si", 0.8319, 0.672, 0.6223], ["Si", 0.8382, 0.1738, 0.626], ["C", 0.1655, 0.6701, 0.6092], ["C", 0.3331, 0.0034, 0.6096], ["C", 0.167, 0.1694, 0.6096], ["C", 0.3312, 0.501, 0.6092], ["C", 0.4975, 0.8358, 0.6095], ["C", 0.4996, 0.3348, 0.6094], ["C", 0.6669, 0.6715, 0.608], ["C", 0.8331, 0.005, 0.6099], ["C", 0.6682, 0.1705, 0.611], ["C", 0.8313, 0.5033, 0.609], ["C", 0.9998, 0.8354, 0.6083], ["C", 0.0019, 0.3394, 0.6102], ["Si", 0.1665, 0.6672, 0.5659], ["Si", 0.3336, 0.0009, 0.5663], ["Si", 0.1672, 0.1676, 0.5662], ["Si", 0.3325, 0.4999, 0.5661], ["Si", 0.4995, 0.8339, 0.5663], ["Si", 0.4999, 0.3329, 0.5663], ["Si", 0.6667, 0.6676, 0.5656], ["Si", 0.8329, 0.0011, 0.5664], ["Si", 0.6671, 0.1673, 0.5671], ["Si", 0.8326, 0.5, 0.566], ["Si", 1.0, 0.8336, 0.5656], ["Si", 0.0002, 0.3342, 0.5665], ["C", 0.1667, 0.5, 0.5517], ["C", 0.3333, 0.8333, 0.5517], ["C", 0.1667, 1.0, 0.5517], ["C", 0.3333, 0.3333, 0.5517], ["C", 0.5, 0.6667, 0.5517], ["C", 0.5, 0.1667, 0.5517], ["C", 0.6667, 0.5, 0.5517], ["C", 0.8333, 0.8333, 0.5517], ["C", 0.6667, 1.0, 0.5517], ["C", 0.8333, 0.3333, 0.5517], ["C", 0.0, 0.6667, 0.5517], ["C", 0.0, 0.1667, 0.5517], ["Si", 0.1667, 0.5, 0.5086], ["Si", 0.3333, 0.8333, 0.5086], ["Si", 0.1667, 1.0, 0.5086], ["Si", 0.3333, 0.3333, 0.5086], ["Si", 0.5, 0.6667, 0.5086], ["Si", 0.5, 0.1667, 0.5086], ["Si", 0.6667, 0.5, 0.5086], ["Si", 0.8333, 0.8333, 0.5086], ["Si", 0.6667, 1.0, 0.5086], ["Si", 0.8333, 0.3333, 0.5086], ["Si", 0.0, 0.6667, 0.5086], ["Si", 0.0, 0.1667, 0.5086], ["C", 0.1667, 0.6667, 0.4943], ["C", 0.3333, 0.0, 0.4943], ["C", 0.1667, 0.1667, 0.4943], ["C", 0.3333, 0.5, 0.4943], ["C", 0.5, 0.8333, 0.4943], ["C", 0.5, 0.3333, 0.4943], ["C", 0.6667, 0.6667, 0.4943], ["C", 0.8333, 0.0, 0.4943], ["C", 0.6667, 0.1667, 0.4943], ["C", 0.8333, 0.5, 0.4943], ["C", 0.0, 0.8333, 0.4943], ["C", 0.0, 0.3333, 0.4943], ["Si", 0.1667, 0.6667, 0.4514], ["Si", 0.3333, 0.0, 0.4514], ["Si", 0.1667, 0.1667, 0.4514], ["Si", 0.3333, 0.5, 0.4514], ["Si", 0.5, 0.8333, 0.4514], ["Si", 0.5, 0.3333, 0.4514], ["Si", 0.6667, 0.6667, 0.4514], ["Si", 0.8333, 0.0, 0.4514], ["Si", 0.6667, 0.1667, 0.4514], ["Si", 0.8333, 0.5, 0.4514], ["Si", 0.0, 0.8333, 0.4514], ["Si", 0.0, 0.3333, 0.4514], ["C", 1.0, 0.5, 0.4372], ["C", 0.1667, 0.8333, 0.4372], ["C", 0.0, 0.0, 0.4372], ["C", 0.1667, 0.3333, 0.4372], ["C", 0.3333, 0.6667, 0.4372], ["C", 0.3333, 0.1667, 0.4372], ["C", 0.5, 0.5, 0.4372], ["C", 0.6667, 0.8333, 0.4372], ["C", 0.5, 1.0, 0.4372], ["C", 0.6667, 0.3333, 0.4372], ["C", 0.8333, 0.6667, 0.4372], ["C", 0.8333, 0.1667, 0.4372], ["Si", 1.0, 0.5, 0.3941], ["Si", 0.1667, 0.8333, 0.3941], ["Si", 0.0, 0.0, 0.3941], ["Si", 0.1667, 0.3333, 0.3941], ["Si", 0.3333, 0.6667, 0.3941], ["Si", 0.3333, 0.1667, 0.3941], ["Si", 0.5, 0.5, 0.3941], ["Si", 0.6667, 0.8333, 0.3941], ["Si", 0.5, 1.0, 0.3941], ["Si", 0.6667, 0.3333, 0.3941], ["Si", 0.8333, 0.6667, 0.3941], ["Si", 0.8333, 0.1667, 0.3941], ["C", 0.1667, 0.6667, 0.3798], ["C", 0.3333, 0.0, 0.3798], ["C", 0.1667, 0.1667, 0.3798], ["C", 0.3333, 0.5, 0.3798], ["C", 0.5, 0.8333, 0.3798], ["C", 0.5, 0.3333, 0.3798], ["C", 0.6667, 0.6667, 0.3798], ["C", 0.8333, 0.0, 0.3798], ["C", 0.6667, 0.1667, 0.3798], ["C", 0.8333, 0.5, 0.3798], ["C", 0.0, 0.8333, 0.3798], ["C", 0.0, 0.3333, 0.3798], ["H", 0.1667, 0.6667, 0.3555], ["H", 0.3333, 0.0, 0.3555], ["H", 0.1667, 0.1667, 0.3555], ["H", 0.3333, 0.5, 0.3555], ["H", 0.5, 0.8333, 0.3555], ["H", 0.5, 0.3333, 0.3555], ["H", 0.6667, 0.6667, 0.3555], ["H", 0.8333, 0.0, 0.3555], ["H", 0.6667, 0.1667, 0.3555], ["H", 0.8333, 0.5, 0.3555], ["H", 0.0, 0.8333, 0.3555], ["H", 0.0, 0.3333, 0.3555], ["Si", 1.0, 0.4993, 0.999], ["Si", 0.1721, 0.8332, 1.0], ["Si", 0.004, 0.9998, 0.001], ["Si", 0.1668, 0.332, 0.9988], ["Si", 0.3335, 0.6665, 0.9987], ["Si", 0.3357, 0.1688, 0.9997], ["Si", 0.503, 0.5017, 1.0], ["Si", 0.6715, 0.8364, 0.0001], ["Si", 0.4999, 0.9993, 0.0008], ["Si", 0.6674, 0.3329, 0.0001], ["Si", 0.8365, 0.6666, 0.9994], ["Si", 0.8335, 0.1676, 0.0003], ["C", 0.1675, 0.6654, 0.014], ["C", 0.3343, 0.0012, 0.0144], ["C", 0.1685, 0.1673, 0.0141], ["C", 0.3345, 0.4998, 0.0131], ["C", 0.5019, 0.8324, 0.0136], ["C", 0.5024, 0.3351, 0.0142], ["C", 0.6701, 0.6683, 0.0137], ["C", 0.8368, 0.0015, 0.0145], ["C", 0.6669, 0.1674, 0.0147], ["C", 0.8334, 0.4997, 0.0138], ["C", 0.0028, 0.8321, 0.0139], ["C", 0.0016, 0.334, 0.0137], ["Si", 0.1668, 0.6663, 0.057], ["Si", 0.3333, 0.0002, 0.0572], ["Si", 0.1669, 0.167, 0.0572], ["Si", 0.3333, 0.4999, 0.0567], ["Si", 0.5002, 0.8329, 0.057], ["Si", 0.5005, 0.3337, 0.0572], ["Si", 0.6673, 0.6669, 0.0571], ["Si", 0.8339, 0.0003, 0.0574], ["Si", 0.6667, 0.1671, 0.0574], ["Si", 0.8333, 0.4999, 0.057], ["Si", 0.0004, 0.8328, 0.0572], ["Si", 0.0005, 0.3337, 0.0569], ["C", 0.1667, 0.5, 0.0714], ["C", 0.3333, 0.8333, 0.0714], ["C", 0.1667, 1.0, 0.0714], ["C", 0.3333, 0.3333, 0.0714], ["C", 0.5, 0.6667, 0.0714], ["C", 0.5, 0.1667, 0.0714], ["C", 0.6667, 0.5, 0.0714], ["C", 0.8333, 0.8333, 0.0714], ["C", 0.6667, 1.0, 0.0714], ["C", 0.8333, 0.3333, 0.0714], ["C", 0.0, 0.6667, 0.0714], ["C", 0.0, 0.1667, 0.0714], ["Si", 0.1667, 0.5, 0.1145], ["Si", 0.3333, 0.8333, 0.1145], ["Si", 0.1667, 1.0, 0.1145], ["Si", 0.3333, 0.3333, 0.1145], ["Si", 0.5, 0.6667, 0.1145], ["Si", 0.5, 0.1667, 0.1145], ["Si", 0.6667, 0.5, 0.1145], ["Si", 0.8333, 0.8333, 0.1145], ["Si", 0.6667, 1.0, 0.1145], ["Si", 0.8333, 0.3333, 0.1145], ["Si", 0.0, 0.6667, 0.1145], ["Si", 0.0, 0.1667, 0.1145], ["C", 0.1667, 0.6667, 0.1288], ["C", 0.3333, 0.0, 0.1288], ["C", 0.1667, 0.1667, 0.1288], ["C", 0.3333, 0.5, 0.1288], ["C", 0.5, 0.8333, 0.1288], ["C", 0.5, 0.3333, 0.1288], ["C", 0.6667, 0.6667, 0.1288], ["C", 0.8333, 0.0, 0.1288], ["C", 0.6667, 0.1667, 0.1288], ["C", 0.8333, 0.5, 0.1288], ["C", 0.0, 0.8333, 0.1288], ["C", 0.0, 0.3333, 0.1288], ["Si", 0.1667, 0.6667, 0.1718], ["Si", 0.3333, 0.0, 0.1718], ["Si", 0.1667, 0.1667, 0.1718], ["Si", 0.3333, 0.5, 0.1718], ["Si", 0.5, 0.8333, 0.1718], ["Si", 0.5, 0.3333, 0.1718], ["Si", 0.6667, 0.6667, 0.1718], ["Si", 0.8333, 0.0, 0.1718], ["Si", 0.6667, 0.1667, 0.1718], ["Si", 0.8333, 0.5, 0.1718], ["Si", 0.0, 0.8333, 0.1718], ["Si", 0.0, 0.3333, 0.1718], ["C", 1.0, 0.5, 0.186], ["C", 0.1667, 0.8333, 0.186], ["C", 0.0, 0.0, 0.186], ["C", 0.1667, 0.3333, 0.186], ["C", 0.3333, 0.6667, 0.186], ["C", 0.3333, 0.1667, 0.186], ["C", 0.5, 0.5, 0.186], ["C", 0.6667, 0.8333, 0.186], ["C", 0.5, 1.0, 0.186], ["C", 0.6667, 0.3333, 0.186], ["C", 0.8333, 0.6667, 0.186], ["C", 0.8333, 0.1667, 0.186], ["Si", 1.0, 0.5, 0.229], ["Si", 0.1667, 0.8333, 0.229], ["Si", 0.0, 0.0, 0.229], ["Si", 0.1667, 0.3333, 0.229], ["Si", 0.3333, 0.6667, 0.229], ["Si", 0.3333, 0.1667, 0.229], ["Si", 0.5, 0.5, 0.229], ["Si", 0.6667, 0.8333, 0.229], ["Si", 0.5, 1.0, 0.229], ["Si", 0.6667, 0.3333, 0.229], ["Si", 0.8333, 0.6667, 0.229], ["Si", 0.8333, 0.1667, 0.229], ["C", 0.1667, 0.6667, 0.2434], ["C", 0.3333, 0.0, 0.2434], ["C", 0.1667, 0.1667, 0.2434], ["C", 0.3333, 0.5, 0.2434], ["C", 0.5, 0.8333, 0.2434], ["C", 0.5, 0.3333, 0.2434], ["C", 0.6667, 0.6667, 0.2434], ["C", 0.8333, 0.0, 0.2434], ["C", 0.6667, 0.1667, 0.2434], ["C", 0.8333, 0.5, 0.2434], ["C", 0.0, 0.8333, 0.2434], ["C", 0.0, 0.3333, 0.2434], ["H", 0.1667, 0.6667, 0.2677], ["H", 0.3333, 0.0, 0.2677], ["H", 0.1667, 0.1667, 0.2677], ["H", 0.3333, 0.5, 0.2677], ["H", 0.5, 0.8333, 0.2677], ["H", 0.5, 0.3333, 0.2677], ["H", 0.6667, 0.6667, 0.2677], ["H", 0.8333, 0.0, 0.2677], ["H", 0.6667, 0.1667, 0.2677], ["H", 0.8333, 0.5, 0.2677], ["H", 0.0, 0.8333, 0.2677], ["H", 0.0, 0.3333, 0.2677], ["O", 0.7974, 0.3042, 0.8392], ["O", 0.3257, 0.6685, 0.9618], ["O", 0.6788, 0.0756, 0.7279], ["Zr", 0.0215, 0.3803, 0.6888], ["O", 0.3466, 0.4085, 0.8325], ["O", 0.8363, 0.6767, 0.6595], ["N", 0.5541, 0.7388, 0.7284], ["O", 0.1797, 0.8349, 0.9624], ["N", 0.6694, 0.352, 0.6651], ["O", 0.1747, 0.5724, 0.8331], ["Zr", 0.1377, 0.7053, 0.7578], ["Zr", 0.3127, 0.9817, 0.6886], ["O", 0.158, 0.5642, 0.7252], ["N", 0.1855, 0.051, 0.7207], ["Zr", 0.1363, 0.2126, 0.8116], ["O", 0.697, 0.0206, 0.9062], ["Hf", 0.3441, 0.59, 0.8129], ["Hf", 0.6695, 0.1707, 0.6863], ["O", 0.33, 0.1688, 0.6632], ["N", 0.0625, 0.276, 0.7258], ["O", 0.6623, 0.4565, 0.7811], ["O", 0.3907, 0.4475, 0.7174], ["Hf", 0.6541, 0.1221, 0.8136], ["O", 0.878, 0.8108, 0.8383], ["Zr", 0.4976, 0.3583, 0.6909], ["Zr", 0.8613, 0.2031, 0.8728], ["N", 0.5309, 0.7243, 0.8362], ["O", 0.1792, 0.5088, 0.9041], ["N", 0.752, 0.0138, 0.8475], ["Zr", 0.2288, 0.6918, 0.9243], ["N", 0.8207, 0.1571, 0.9616], ["O", 0.1547, 0.9011, 0.7738], ["Zr", 0.9798, 0.892, 0.7499], ["N", 0.6628, 0.5058, 0.9091], ["O", 0.3457, 0.1859, 0.9631], ["Zr", 0.6879, 0.322, 0.7499], ["O", 0.8146, 0.3142, 0.9069], ["N", 0.3603, 0.3569, 0.9005], ["Zr", 0.8671, 0.1366, 0.753], ["O", 0.3267, 0.7066, 0.7749], ["Hf", 0.6647, 0.6763, 0.9316], ["O", 0.3355, 0.8969, 0.7322], ["Zr", 0.0744, 0.1205, 0.6948], ["O", 0.3726, 0.8579, 0.8959], ["Zr", 0.6472, 0.1401, 0.9355], ["O", 0.4887, 0.996, 0.846], ["Hf", 0.6079, 0.6009, 0.7505], ["N", 0.8242, 0.2717, 0.7791], ["O", 0.0015, 0.9978, 0.6591], ["Zr", 0.4943, 0.6683, 0.6828], ["O", 0.024, 0.2722, 0.8399], ["N", 0.7861, 0.7516, 0.7768], ["Hf", 0.0461, 0.8484, 0.9314], ["O", 0.5171, 0.5073, 0.9621], ["O", 0.9901, 0.722, 0.727], ["Zr", 0.4841, 0.3428, 0.8113], ["O", 0.8438, 0.3695, 0.7143], ["O", 0.1683, 0.8409, 0.6606], ["N", 0.4925, 0.0094, 0.6647], ["N", 0.8554, 0.1973, 0.6658], ["Zr", 0.9871, 0.4235, 0.8124], ["Hf", 0.3666, 0.0502, 0.875], ["Hf", 0.2443, 0.4557, 0.7449], ["O", 0.4526, 0.2222, 0.8466], ["O", 0.4954, 0.1654, 0.909], ["O", 0.8997, 0.9833, 0.7224], ["O", 0.9959, 0.5238, 0.6613], ["O", 0.433, 0.5177, 0.7773], ["O", 0.1644, 0.325, 0.9617], ["Hf", 0.4806, 0.3294, 0.9316], ["O", 0.976, 0.0637, 0.7824], ["Hf", 0.177, 0.3356, 0.917], ["O", 0.1549, 0.3229, 0.663], ["Hf", 0.8512, 0.498, 0.9285], ["N", 0.6573, 0.9669, 0.7846], ["O", 0.8411, 0.667, 0.9611], ["Zr", 0.5141, 0.8786, 0.7489], ["N", 0.5043, 0.5082, 0.6607], ["O", 0.5002, 0.0027, 0.9639], ["O", 0.0053, 0.9922, 0.963], ["O", 0.6537, 0.8281, 0.6603], ["Hf", 0.5485, 0.8621, 0.8729], ["Hf", 0.825, 0.6353, 0.8088], ["O", 0.6667, 0.3303, 0.9612], ["O", 0.3262, 0.6604, 0.6611], ["Zr", 0.333, 0.0872, 0.7549], ["Zr", 0.5164, 0.5225, 0.8724], ["N", 0.1602, 0.9687, 0.8949], ["O", 0.3011, 0.2251, 0.7826], ["N", 0.9833, 0.5993, 0.7915], ["O", 0.5243, 0.1704, 0.7856], ["O", 0.147, 0.3985, 0.7869], ["N", 0.9995, 0.1483, 0.8991], ["N", 0.5029, 0.1934, 0.7215], ["N", 0.6781, 0.4999, 0.7206], ["Zr", 0.7268, 0.864, 0.8149], ["Zr", 0.8653, 0.0289, 0.9361], ["O", 0.6479, 0.518, 0.8366], ["O", 0.6896, 0.8398, 0.9624], ["O", 0.1473, 0.081, 0.8402], ["O", 0.9885, 0.4989, 0.9622], ["Zr", 0.8524, 0.5642, 0.6923], ["Hf", 0.0012, 0.9731, 0.8714], ["N", 0.546, 0.695, 0.8987], ["O", 0.8618, 0.8457, 0.9117], ["N", 0.0277, 0.6688, 0.9128]]}, "structure_after_r2scan": {"lattice_angstrom": [[9.228, 5.328, 0.0], [-9.228, 5.328, 0.0], [0.0, 0.0, 43.977]], "sites_fractional": [["Si", 0.9976, 0.5051, 0.6229], ["Si", 0.164, 0.8337, 0.6227], ["Si", 0.9973, 0.9981, 0.6222], ["Si", 0.1653, 0.3324, 0.6241], ["Si", 0.33, 0.666, 0.623], ["Si", 0.3312, 0.1666, 0.6238], ["Si", 0.5, 0.5013, 0.6224], ["Si", 0.6648, 0.8342, 0.6228], ["Si", 0.4971, 0.9996, 0.6247], ["Si", 0.6658, 0.3372, 0.6253], ["Si", 0.8314, 0.6695, 0.6223], ["Si", 0.8366, 0.1708, 0.6257], ["C", 0.1651, 0.668, 0.609], ["C", 0.3318, 0.0011, 0.6093], ["C", 0.1657, 0.1672, 0.6094], ["C", 0.3305, 0.4991, 0.6091], ["C", 0.4972, 0.8339, 0.6092], ["C", 0.4982, 0.3324, 0.6094], ["C", 0.666, 0.6688, 0.6081], ["C", 0.8321, 0.0024, 0.6096], ["C", 0.6668, 0.1683, 0.6109], ["C", 0.831, 0.5014, 0.609], ["C", 0.9989, 0.8335, 0.6082], ["C", 0.0008, 0.3372, 0.6099], ["Si", 0.1664, 0.6667, 0.5659], ["Si", 0.3334, 0.0004, 0.5662], ["Si", 0.167, 0.1671, 0.5661], ["Si", 0.3324, 0.4994, 0.5661], ["Si", 0.4994, 0.8336, 0.5662], ["Si", 0.4997, 0.3326, 0.5662], ["Si", 0.6666, 0.667, 0.5657], ["Si", 0.8327, 0.0006, 0.5663], ["Si", 0.6668, 0.1669, 0.567], ["Si", 0.8325, 0.4996, 0.566], ["Si", 0.9997, 0.8331, 0.5656], ["Si", 0.0001, 0.3339, 0.5664], ["C", 0.1667, 0.5, 0.5517], ["C", 0.3333, 0.8333, 0.5517], ["C", 0.1667, 1.0, 0.5517], ["C", 0.3333, 0.3333, 0.5517], ["C", 0.5, 0.6667, 0.5517], ["C", 0.5, 0.1667, 0.5517], ["C", 0.6667, 0.5, 0.5517], ["C", 0.8333, 0.8333, 0.5517], ["C", 0.6667, 1.0, 0.5517], ["C", 0.8333, 0.3333, 0.5517], ["C", 0.0, 0.6667, 0.5517], ["C", 0.0, 0.1667, 0.5517], ["Si", 0.1667, 0.5, 0.5086], ["Si", 0.3333, 0.8333, 0.5086], ["Si", 0.1667, 1.0, 0.5086], ["Si", 0.3333, 0.3333, 0.5086], ["Si", 0.5, 0.6667, 0.5086], ["Si", 0.5, 0.1667, 0.5086], ["Si", 0.6667, 0.5, 0.5086], ["Si", 0.8333, 0.8333, 0.5086], ["Si", 0.6667, 1.0, 0.5086], ["Si", 0.8333, 0.3333, 0.5086], ["Si", 0.0, 0.6667, 0.5086], ["Si", 0.0, 0.1667, 0.5086], ["C", 0.1667, 0.6667, 0.4943], ["C", 0.3333, 0.0, 0.4943], ["C", 0.1667, 0.1667, 0.4943], ["C", 0.3333, 0.5, 0.4943], ["C", 0.5, 0.8333, 0.4943], ["C", 0.5, 0.3333, 0.4943], ["C", 0.6667, 0.6667, 0.4943], ["C", 0.8333, 0.0, 0.4943], ["C", 0.6667, 0.1667, 0.4943], ["C", 0.8333, 0.5, 0.4943], ["C", 0.0, 0.8333, 0.4943], ["C", 0.0, 0.3333, 0.4943], ["Si", 0.1667, 0.6667, 0.4514], ["Si", 0.3333, 0.0, 0.4514], ["Si", 0.1667, 0.1667, 0.4514], ["Si", 0.3333, 0.5, 0.4514], ["Si", 0.5, 0.8333, 0.4514], ["Si", 0.5, 0.3333, 0.4514], ["Si", 0.6667, 0.6667, 0.4514], ["Si", 0.8333, 0.0, 0.4514], ["Si", 0.6667, 0.1667, 0.4514], ["Si", 0.8333, 0.5, 0.4514], ["Si", 0.0, 0.8333, 0.4514], ["Si", 0.0, 0.3333, 0.4514], ["C", 1.0, 0.5, 0.4372], ["C", 0.1667, 0.8333, 0.4372], ["C", 0.0, 0.0, 0.4372], ["C", 0.1667, 0.3333, 0.4372], ["C", 0.3333, 0.6667, 0.4372], ["C", 0.3333, 0.1667, 0.4372], ["C", 0.5, 0.5, 0.4372], ["C", 0.6667, 0.8333, 0.4372], ["C", 0.5, 1.0, 0.4372], ["C", 0.6667, 0.3333, 0.4372], ["C", 0.8333, 0.6667, 0.4372], ["C", 0.8333, 0.1667, 0.4372], ["Si", 1.0, 0.5, 0.3941], ["Si", 0.1667, 0.8333, 0.3941], ["Si", 0.0, 0.0, 0.3941], ["Si", 0.1667, 0.3333, 0.3941], ["Si", 0.3333, 0.6667, 0.3941], ["Si", 0.3333, 0.1667, 0.3941], ["Si", 0.5, 0.5, 0.3941], ["Si", 0.6667, 0.8333, 0.3941], ["Si", 0.5, 1.0, 0.3941], ["Si", 0.6667, 0.3333, 0.3941], ["Si", 0.8333, 0.6667, 0.3941], ["Si", 0.8333, 0.1667, 0.3941], ["C", 0.1667, 0.6667, 0.3798], ["C", 0.3333, 0.0, 0.3798], ["C", 0.1667, 0.1667, 0.3798], ["C", 0.3333, 0.5, 0.3798], ["C", 0.5, 0.8333, 0.3798], ["C", 0.5, 0.3333, 0.3798], ["C", 0.6667, 0.6667, 0.3798], ["C", 0.8333, 0.0, 0.3798], ["C", 0.6667, 0.1667, 0.3798], ["C", 0.8333, 0.5, 0.3798], ["C", 0.0, 0.8333, 0.3798], ["C", 0.0, 0.3333, 0.3798], ["H", 0.1667, 0.6667, 0.3555], ["H", 0.3333, 0.0, 0.3555], ["H", 0.1667, 0.1667, 0.3555], ["H", 0.3333, 0.5, 0.3555], ["H", 0.5, 0.8333, 0.3555], ["H", 0.5, 0.3333, 0.3555], ["H", 0.6667, 0.6667, 0.3555], ["H", 0.8333, 0.0, 0.3555], ["H", 0.6667, 0.1667, 0.3555], ["H", 0.8333, 0.5, 0.3555], ["H", 0.0, 0.8333, 0.3555], ["H", 0.0, 0.3333, 0.3555], ["Si", 0.0004, 0.4982, 0.9988], ["Si", 0.1714, 0.8315, 0.9999], ["Si", 0.0035, 0.9983, 0.0009], ["Si", 0.1666, 0.3305, 0.9989], ["Si", 0.333, 0.6648, 0.9987], ["Si", 0.3345, 0.1665, 0.9998], ["Si", 0.5016, 0.4992, 0.9999], ["Si", 0.6699, 0.8337, 0.0001], ["Si", 0.4992, 0.9974, 0.0008], ["Si", 0.6667, 0.3309, 0.0001], ["Si", 0.8357, 0.6646, 0.9993], ["Si", 0.833, 0.1654, 0.9998], ["C", 0.1672, 0.6642, 0.0139], ["C", 0.3337, 0.9994, 0.0143], ["C", 0.1678, 0.1657, 0.0141], ["C", 0.3341, 0.4982, 0.0131], ["C", 0.5013, 0.831, 0.0137], ["C", 0.5017, 0.3332, 0.0141], ["C", 0.669, 0.6661, 0.0136], ["C", 0.836, 0.9994, 0.0143], ["C", 0.6665, 0.1657, 0.0145], ["C", 0.8334, 0.4981, 0.0135], ["C", 0.0023, 0.8307, 0.0137], ["C", 0.0012, 0.3326, 0.0134], ["Si", 0.1666, 0.666, 0.0569], ["Si", 0.3331, 0.9999, 0.0572], ["Si", 0.1667, 0.1666, 0.0571], ["Si", 0.3332, 0.4996, 0.0566], ["Si", 0.5, 0.8326, 0.0569], ["Si", 0.5004, 0.3333, 0.0571], ["Si", 0.6671, 0.6665, 0.057], ["Si", 0.8338, 0.0001, 0.0572], ["Si", 0.6667, 0.1668, 0.0573], ["Si", 0.8332, 0.4996, 0.0569], ["Si", 0.0003, 0.8325, 0.0571], ["Si", 0.0003, 0.3333, 0.0567], ["C", 0.1667, 0.5, 0.0714], ["C", 0.3333, 0.8333, 0.0714], ["C", 0.1667, 1.0, 0.0714], ["C", 0.3333, 0.3333, 0.0714], ["C", 0.5, 0.6667, 0.0714], ["C", 0.5, 0.1667, 0.0714], ["C", 0.6667, 0.5, 0.0714], ["C", 0.8333, 0.8333, 0.0714], ["C", 0.6667, 1.0, 0.0714], ["C", 0.8333, 0.3333, 0.0714], ["C", 0.0, 0.6667, 0.0714], ["C", 0.0, 0.1667, 0.0714], ["Si", 0.1667, 0.5, 0.1145], ["Si", 0.3333, 0.8333, 0.1145], ["Si", 0.1667, 1.0, 0.1145], ["Si", 0.3333, 0.3333, 0.1145], ["Si", 0.5, 0.6667, 0.1145], ["Si", 0.5, 0.1667, 0.1145], ["Si", 0.6667, 0.5, 0.1145], ["Si", 0.8333, 0.8333, 0.1145], ["Si", 0.6667, 1.0, 0.1145], ["Si", 0.8333, 0.3333, 0.1145], ["Si", 0.0, 0.6667, 0.1145], ["Si", 0.0, 0.1667, 0.1145], ["C", 0.1667, 0.6667, 0.1288], ["C", 0.3333, 0.0, 0.1288], ["C", 0.1667, 0.1667, 0.1288], ["C", 0.3333, 0.5, 0.1288], ["C", 0.5, 0.8333, 0.1288], ["C", 0.5, 0.3333, 0.1288], ["C", 0.6667, 0.6667, 0.1288], ["C", 0.8333, 0.0, 0.1288], ["C", 0.6667, 0.1667, 0.1288], ["C", 0.8333, 0.5, 0.1288], ["C", 0.0, 0.8333, 0.1288], ["C", 0.0, 0.3333, 0.1288], ["Si", 0.1667, 0.6667, 0.1718], ["Si", 0.3333, 0.0, 0.1718], ["Si", 0.1667, 0.1667, 0.1718], ["Si", 0.3333, 0.5, 0.1718], ["Si", 0.5, 0.8333, 0.1718], ["Si", 0.5, 0.3333, 0.1718], ["Si", 0.6667, 0.6667, 0.1718], ["Si", 0.8333, 0.0, 0.1718], ["Si", 0.6667, 0.1667, 0.1718], ["Si", 0.8333, 0.5, 0.1718], ["Si", 0.0, 0.8333, 0.1718], ["Si", 0.0, 0.3333, 0.1718], ["C", 1.0, 0.5, 0.186], ["C", 0.1667, 0.8333, 0.186], ["C", 0.0, 0.0, 0.186], ["C", 0.1667, 0.3333, 0.186], ["C", 0.3333, 0.6667, 0.186], ["C", 0.3333, 0.1667, 0.186], ["C", 0.5, 0.5, 0.186], ["C", 0.6667, 0.8333, 0.186], ["C", 0.5, 1.0, 0.186], ["C", 0.6667, 0.3333, 0.186], ["C", 0.8333, 0.6667, 0.186], ["C", 0.8333, 0.1667, 0.186], ["Si", 1.0, 0.5, 0.229], ["Si", 0.1667, 0.8333, 0.229], ["Si", 0.0, 0.0, 0.229], ["Si", 0.1667, 0.3333, 0.229], ["Si", 0.3333, 0.6667, 0.229], ["Si", 0.3333, 0.1667, 0.229], ["Si", 0.5, 0.5, 0.229], ["Si", 0.6667, 0.8333, 0.229], ["Si", 0.5, 1.0, 0.229], ["Si", 0.6667, 0.3333, 0.229], ["Si", 0.8333, 0.6667, 0.229], ["Si", 0.8333, 0.1667, 0.229], ["C", 0.1667, 0.6667, 0.2434], ["C", 0.3333, 0.0, 0.2434], ["C", 0.1667, 0.1667, 0.2434], ["C", 0.3333, 0.5, 0.2434], ["C", 0.5, 0.8333, 0.2434], ["C", 0.5, 0.3333, 0.2434], ["C", 0.6667, 0.6667, 0.2434], ["C", 0.8333, 0.0, 0.2434], ["C", 0.6667, 0.1667, 0.2434], ["C", 0.8333, 0.5, 0.2434], ["C", 0.0, 0.8333, 0.2434], ["C", 0.0, 0.3333, 0.2434], ["H", 0.1667, 0.6667, 0.2677], ["H", 0.3333, 0.0, 0.2677], ["H", 0.1667, 0.1667, 0.2677], ["H", 0.3333, 0.5, 0.2677], ["H", 0.5, 0.8333, 0.2677], ["H", 0.5, 0.3333, 0.2677], ["H", 0.6667, 0.6667, 0.2677], ["H", 0.8333, 0.0, 0.2677], ["H", 0.6667, 0.1667, 0.2677], ["H", 0.8333, 0.5, 0.2677], ["H", 0.0, 0.8333, 0.2677], ["H", 0.0, 0.3333, 0.2677], ["O", 0.7893, 0.2929, 0.8389], ["O", 0.3267, 0.6653, 0.9618], ["O", 0.6752, 0.0635, 0.7271], ["Zr", 0.0195, 0.3726, 0.6887], ["O", 0.337, 0.3956, 0.8321], ["O", 0.8342, 0.6713, 0.6595], ["N", 0.5505, 0.7293, 0.7284], ["O", 0.1771, 0.8301, 0.9623], ["N", 0.6671, 0.3464, 0.665], ["O", 0.1665, 0.5617, 0.8324], ["Zr", 0.1297, 0.6934, 0.757], ["Zr", 0.3094, 0.9726, 0.6884], ["O", 0.1517, 0.554, 0.7242], ["N", 0.1851, 0.0434, 0.7202], ["Zr", 0.1303, 0.203, 0.8114], ["O", 0.6916, 0.0161, 0.906], ["Hf", 0.3365, 0.5788, 0.8129], ["Hf", 0.6671, 0.1628, 0.6861], ["O", 0.3278, 0.1626, 0.6628], ["N", 0.0593, 0.2673, 0.7257], ["O", 0.6523, 0.4445, 0.781], ["O", 0.3877, 0.4379, 0.7179], ["Hf", 0.6467, 0.1096, 0.8134], ["O", 0.8693, 0.7969, 0.8383], ["Zr", 0.4943, 0.3511, 0.6909], ["Zr", 0.8556, 0.1942, 0.8727], ["N", 0.5225, 0.7126, 0.8367], ["O", 0.1712, 0.4988, 0.9045], ["N", 0.7446, 0.0033, 0.8473], ["Zr", 0.2194, 0.6807, 0.9253], ["N", 0.8205, 0.1545, 0.961], ["O", 0.1511, 0.89, 0.7732], ["Zr", 0.9737, 0.8812, 0.7505], ["N", 0.6576, 0.499, 0.909], ["O", 0.3422, 0.1799, 0.963], ["Zr", 0.6846, 0.3144, 0.7497], ["O", 0.8116, 0.3099, 0.9066], ["N", 0.3548, 0.3493, 0.9007], ["Zr", 0.8631, 0.1259, 0.7525], ["O", 0.3175, 0.6903, 0.7738], ["Hf", 0.6605, 0.6697, 0.932], ["O", 0.3315, 0.8868, 0.7316], ["Zr", 0.0721, 0.112, 0.695], ["O", 0.3638, 0.8457, 0.8961], ["Zr", 0.6444, 0.1366, 0.9356], ["O", 0.4817, 0.9836, 0.8458], ["Hf", 0.6005, 0.5885, 0.7505], ["N", 0.8166, 0.2571, 0.7788], ["O", 0.9997, 0.9935, 0.6589], ["Zr", 0.4943, 0.6653, 0.6826], ["O", 0.0154, 0.2607, 0.8394], ["N", 0.7806, 0.7392, 0.7767], ["Hf", 0.0429, 0.8441, 0.9317], ["O", 0.5145, 0.502, 0.9621], ["O", 0.9845, 0.7123, 0.7266], ["Zr", 0.4759, 0.3287, 0.8117], ["O", 0.8388, 0.3598, 0.7139], ["O", 0.1662, 0.8361, 0.6602], ["N", 0.49, 0.0043, 0.6643], ["N", 0.8513, 0.1915, 0.6653], ["Zr", 0.9785, 0.4108, 0.812], ["Hf", 0.3608, 0.0369, 0.8757], ["Hf", 0.2411, 0.4496, 0.745], ["O", 0.4426, 0.2061, 0.8465], ["O", 0.4899, 0.1578, 0.9091], ["O", 0.898, 0.9736, 0.7223], ["O", 0.9948, 0.5171, 0.6611], ["O", 0.4257, 0.5083, 0.7773], ["O", 0.1641, 0.3219, 0.9617], ["Hf", 0.4756, 0.3226, 0.9318], ["O", 0.9691, 0.0518, 0.7821], ["Hf", 0.1706, 0.3265, 0.9172], ["O", 0.1522, 0.3196, 0.6625], ["Hf", 0.8482, 0.4929, 0.9285], ["N", 0.6502, 0.9538, 0.7847], ["O", 0.8392, 0.6634, 0.9609], ["Zr", 0.5085, 0.8675, 0.7488], ["N", 0.5001, 0.5027, 0.6609], ["O", 0.4992, 0.9997, 0.9639], ["O", 0.0038, 0.9897, 0.9629], ["O", 0.6517, 0.8239, 0.6599], ["Hf", 0.5422, 0.8529, 0.8734], ["Hf", 0.8166, 0.6214, 0.8089], ["O", 0.6653, 0.327, 0.9611], ["O", 0.3283, 0.6593, 0.6606], ["Zr", 0.3285, 0.0767, 0.7549], ["Zr", 0.5107, 0.5145, 0.8727], ["N", 0.1544, 0.9618, 0.8946], ["O", 0.2947, 0.2135, 0.7826], ["N", 0.9717, 0.584, 0.79], ["O", 0.5184, 0.1591, 0.7856], ["O", 0.1388, 0.3869, 0.7864], ["N", 0.9936, 0.1395, 0.8987], ["N", 0.5014, 0.1853, 0.7211], ["N", 0.6739, 0.4903, 0.7204], ["Zr", 0.7188, 0.8509, 0.8153], ["Zr", 0.8602, 0.021, 0.9363], ["O", 0.6384, 0.5057, 0.8364], ["O", 0.6866, 0.8351, 0.9624], ["O", 0.133, 0.0645, 0.839], ["O", 0.9921, 0.4997, 0.9617], ["Zr", 0.8484, 0.5553, 0.6917], ["Hf", 0.9935, 0.9621, 0.8712], ["N", 0.542, 0.6871, 0.8988], ["O", 0.8576, 0.8392, 0.9117], ["N", 0.0222, 0.6646, 0.9121]]}, "definitions": "The barrier for holes is the channel's valence edge less the insulator's, and that for electrons is the insulator's conduction edge less the channel's. By our own rule, the glass's valence edge passes over one filled level for every 20 anions, which in oxides usually puts it 0.2 to 0.7 eV under the highest, and with nitrogen can put it further. Its conduction edge passes over up to as many empty levels that are spread over fewer than ten atoms.", "run_times": ["r²SCAN and HSE06 on the channel's crystal (8 atoms): 8 s on 16 vCPUs (Intel Xeon).", "melt, quench and vibrations of the glass with PET-MAD, 6 runs (104 atoms): 1,977 to 2,547 s each on 4 vCPUs (AMD EPYC).", "r²SCAN relaxation of the glass in the DFT code, 6 runs (104 atoms): 116 to 1,051 s each on 16 vCPUs (AMD EPYC, Intel Xeon).", "levels of the glass in the DFT code, once with HSE06 and twice with dielectric-dependent PBE0, 6 runs (104 atoms): 361 to 613 s each on 16 vCPUs (AMD EPYC, Intel Xeon).", "melt and quench of the insulator on the channel with PET-MAD, 10 runs (274 atoms): 1,309 to 3,996 s each on 16 vCPUs (AMD EPYC).", "r²SCAN relaxation of the stack in the DFT code, 10 runs (370 atoms): 213 to 628 s each on 16 vCPUs (AMD EPYC, Intel Xeon)."]}